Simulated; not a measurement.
{"fragment": "NH3", "formula": "H3N", "covered_by": "hfac*, 2 in the cell, or 1.3 a nm²", "abbreviations": {"hfac": "hexafluoroacetylacetonate, C5HO2F6"}, "face": "Ru(0001)", "about": "Part of a network of reactions for the thermal atomic layer deposition of Ru on itself. The slab was cut from the crystal at rev-vdW-DF2's lattice (a = 2.711, c = 4.276 Å), and is 6.4 Å thick, with its lowest 50% of atoms held. In rev-vdW-DF2's tests of this slab with Cl, CO and an adatom, a finer k-mesh than the energies' moved an energy of adsorption by up to 0.01 eV (0.5%), a wider cell (where the site was the same) by 0.01 eV (0.6%), and more held layers by 0.07 eV (3.3%), where the percentages are of those energies' mean size.", "method": "Plane-wave PAW DFT in our DFT code. rev-vdW-DF2 made the structures and vibrations, from starts that learned potentials proposed, and r²SCAN+rVV10, optB88-vdW and RPBE are single points on those structures. optB88-vdW is close kin to rev-vdW-DF2, so their agreement shows little. RPBE has no dispersion, so it binds large fragments too weakly, to the slab and to each other. A star marks what is adsorbed. Energies are electronic, with no zero-point energy unless they say so. PET-MAD ran with D3 dispersion. The slab is Ru100, with its lowest 50 atoms held, in a cell of 1.59 nm² by 25 Å, with a dipole correction. Its k-mesh is 2×2 shifted for structures and 3×3 shifted for energies, which are extrapolated from a Gaussian smearing of 0.2 eV. Each energy had a search for lower electronic states. rev-vdW-DF2's also tested for a magnet, and the other methods have spin only where it found one. In a bond or a structure the slab's atoms are marked (s) and the layer's (l), and z is from the slab's highest atom under the layer alone. Atoms count as bonded within 1.22 times the sum of their covalent radii plus 0.1 Å, and hollows of different stacking aren't told apart. Wavenumbers are with the slab held still, so by the reduced mass the stretch of a bond to one of its atoms is too low, by up to about half where that atom is much the lighter. The layer is held still too, so the stretch of a heavy atom's bond to one of its light atoms can be several times too low. The layer's copies are spectators, and whatever the equation names is added to them. Every structure has that same count, which stay whole on the slab but are arranged anew, and its energy is taken against the layer alone, as its own search arranged it, which needn't be the lowest way. What is added can squeeze the spectators into the rest of a small cell, which can cost more than on a wide face at this coverage. Only a metal atom that is added, bare or in a complex, may bond to spectators, and not if one of its ligands is their like. Any other bond to one counts as another species, and so as another step. Whether such a layer would form, or last at a process's temperature, isn't tested here.", "the_layer_alone_in_rev-vdW-DF2": {"copies_by_their_bonds": {"C to 1 Ru (×2); C to 2 Ru; O to 2 Ru (×2)": 2}}, "known_errors": ["Against 9 binding energies of H, O and small molecules on Ru, Rh and Ir, derived from measurements, the mean absolute error was 0.33 eV (29% of the mean size) in rev-vdW-DF2, 0.49 (43%) in r²SCAN+rVV10, 0.33 (29%) in optB88-vdW and 0.29 (25%) in RPBE. In rev-vdW-DF2, all of them were too strong. RPBE's error is mostly that of NH₃ and two alkanes, which it binds too weakly or not at all. In rev-vdW-DF2, 7 differences between them of over 0.2 eV (0.61 on average) were 25% off, and 100% had the right sign. So rev-vdW-DF2 missed our pass mark (0.2 eV and 25%, with differences under 50% off and 85% right in sign). Trends between faces are barely tested. No measured case had a halogen, a precursor or a large ligand, or was on Mo or a compound.", "That check is of clean faces. Among spectators only two values were checked, water's binding among O on Ru and CO's barrier to burning among O on Rh (with 0.44 of a layer, against the measured 0.5), and the mean absolute error was 0.18 eV (20% of the mean size) in rev-vdW-DF2, 0.33 (37%) in r²SCAN+rVV10, 0.18 (21%) in optB88-vdW and 0.27 (30%) in RPBE. These are too few for a pass.", "A lower arrangement may exist. A fragment that is no step's reactant has seldom had such a start.", "Of 161 random states and tops on covered faces, a search twice as long from another seed found one lower by over 0.1 eV for 29 (18%), by 1.12 eV at most, and only a higher one for 25. It found one for 1 of the 2 that had none.", "In 14 random cases with no spin in the narrower cells, VASP's r²SCAN+rVV10 gave the saddles' heights over their two ends within 0.008 eV of this program's on average (1.0% of their mean size), and 0.04 eV at worst."], "search": "The learned potential PET-MAD relaxed 69 starts, and then 48 changes to the lowest. Another learned potential relaxed the lowest again. DFT relaxed 3 of the proposed structures.", "reaction": "NH3(g) → NH3*", "its_energy_eV": {"covered": {"rev-vdW-DF2": -1.65, "r²SCAN+rVV10": -1.76, "optB88-vdW": -1.65, "RPBE": -0.93, "range": "0.83 eV, 55% of their mean size (0.11 eV without RPBE)", "signs": "agree"}, "clean": {"rev-vdW-DF2": -1.19, "r²SCAN+rVV10": -1.3, "optB88-vdW": -1.17, "RPBE": -0.64}}, "rise_from_the_clean_face_eV": {"rev-vdW-DF2": -0.46, "r²SCAN+rVV10": -0.46, "optB88-vdW": -0.48, "RPBE": -0.29, "range": "0.19 eV, 45% of their mean size (0.02 eV without RPBE)", "signs": "agree"}, "in_rev-vdW-DF2": {"bonded": "N to 1 Ru", "bonded_on_the_clean_face": "N to 1 Ru", "bonds_to_the_slab_Å": {"N1–Ru(s)": [2.17]}, "own_bonds_Å": {"N1–H2": 1.02, "N1–H3": 1.03, "N1–H4": 1.03}, "bader_charge_e": 0.2, "bader_charges_e": {"N1": -1.04, "H2": 0.38, "H3": 0.44, "H4": 0.43}, "work_function_eV": {"the_layer_alone": 5.59, "with_it": 5.31}, "wavenumbers_cm-1": "187 229 249 371 685 749 1208 1574 1593 3218 3298 3432", "to_the_nearest_spectators_Å": ["H3–O(l) 1.88", "H4–O(l) 1.89"], "structure_Å": "N1 0.00 0.00 2.09; H2 0.82 -0.48 2.47; H3 0.00 0.98 2.42; H4 -0.85 -0.47 2.44; Ru(s) -0.08 0.02 -0.08; O(l) -0.20 2.68 1.65; O(l) -2.39 -1.25 1.65"}, "notes": ["Some of the clean face's values are from a cell of another width."], "run_times": ["a search for a fragment's layers with the learned potential PET-MAD (212 atoms): 6,185 s on 16 vCPUs (AMD EPYC).", "anneals by molecular dynamics, and relaxations with a learned potential, and not DFT (128 atoms): 89 s on one shared H100.", "relaxations with a learned potential, and not DFT, 2 runs (128 to 132 atoms): 2 s each on one shared H100.", "rev-vdW-DF2 relaxation of a slab in our DFT code, 7 runs (128 to 132 atoms): 179 to 551 s each on 16 vCPUs (AMD EPYC, Intel Xeon).", "a run of our DFT code that needed more memory, 2 runs (128 to 132 atoms): 363 to 1,291 s each on 16 vCPUs (AMD EPYC, Intel Xeon).", "rev-vdW-DF2 single point on a slab in our DFT code, with a search for lower electronic states, 2 runs (128 to 132 atoms): 411 to 447 s each on 32 vCPUs (AMD EPYC).", "a search for a fragment's poses with the learned potential PET-MAD (104 atoms): 155 s on 16 vCPUs (Intel Xeon).", "a search for a fragment's poses among spectators with the learned potential PET-MAD (132 atoms): 521 s on 16 vCPUs (Intel Xeon).", "rev-vdW-DF2 single point on a slab in our DFT code, with a search for lower electronic states, 2 runs (128 atoms): 69 to 893 s each on 16 vCPUs (AMD EPYC).", "r²SCAN+rVV10 single point on a slab in our DFT code, with a search for lower electronic states, 2 runs (128 to 132 atoms): 574 to 1,015 s each on 16 vCPUs (Intel Xeon).", "optB88-vdW single point on a slab in our DFT code, with a search for lower electronic states, 2 runs (128 to 132 atoms): 141 to 259 s each on 16 vCPUs (AMD EPYC, Intel Xeon).", "RPBE single point on a slab in our DFT code, with a search for lower electronic states, 2 runs (128 to 132 atoms): 119 to 244 s each on 16 vCPUs (AMD EPYC, Intel Xeon).", "rev-vdW-DF2 force constants of an adsorbate by finite differences in our DFT code (132 atoms): 880 s on 16 vCPUs (AMD EPYC)."]}